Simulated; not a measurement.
{"formula": "TiSnO4", "space_group": "Cm", "property": "Raman spectrum", "method": {"name": "harmonic modes at Γ, from force constants, Born charges and Raman tensors by perturbation theory in r²SCAN, with Placzek's formula for a powder's areas at 532 nm and 300 K, off resonance", "program": "The DFT code, with our own scripts for the modes, their symmetries and their areas", "known_error": "In our tests on 40 insulators, half of 110 measured Raman lines were met within 1.4%, and nine in ten within 7%; the line of largest area was the one that is measured strongest in 8 of 10 crystals (whose spectra we took from memory), and no efficiency was set against a measured one."}, "notes": ["Strongest means of largest area. Widths aren't calculated, and a narrow line may stand taller.", "Only a few kinds of bond are examined in naming a mode's motion, so it may also stretch others.", "Stability away from Γ wasn't calculated.", "The values leave out spin–orbit coupling.", "The remaining notes are on the crystal's structure and ground state.", "The gap in r²SCAN is typically 20 to 30% too narrow, by our tests."], "caution": "Some of these results are doubtful; see the notes after them.", "structure": {"cell": {"a": 9.078, "b": 6.603, "c": 7.346, "beta": 112.33}, "sites": [["Ti", "2a", 0, 0, 0], ["Ti", "2a", 0.02, 0, 0.5073], ["Ti", "2a", 0.3414, 0, 0.8175], ["Sn", "2a", 0.343, 0, 0.317], ["Sn", "2a", 0.6761, 0, 0.1499], ["Sn", "2a", 0.6811, 0, 0.6532], ["O", "2a", 0.1153, 0, 0.7772], ["O", "2a", 0.2446, 0, 0.5303], ["O", "2a", 0.4383, 0, 0.1052], ["O", "2a", 0.5667, 0, 0.8463], ["O", "2a", 0.7909, 0, 0.4534], ["O", "2a", 0.9136, 0, 0.1893], ["O", "4b", 0.0144, 0.297, 0.4802], ["O", "4b", 0.1692, 0.1922, 0.1442], ["O", "4b", 0.351, 0.3019, 0.829]], "relaxed_in": "r²SCAN", "starting_structure": "a calculated one from the Materials Project"}, "values": {"lines_allowed_by_symmetry": 51, "strongest_line_cm-1": 153, "strongest_line_percent_of_area": 15, "strongest_line_efficiency_1e-9_per_cm_per_sr": 320, "total_efficiency_1e-9_per_cm_per_sr": 2200, "lines": [{"frequency_cm-1": 91, "symmetry": "A″", "area_percent_of_strongest": 7, "kinetic_energy_and_motion": "Ti 64%, Sn 30%"}, {"frequency_cm-1": 107, "symmetry": "A″", "area_percent_of_strongest": 2, "kinetic_energy_and_motion": "Sn 81%"}, {"frequency_cm-1": 121, "symmetry": "A′", "area_percent_of_strongest": 63, "kinetic_energy_and_motion": "Sn 60%, Ti 31%"}, {"frequency_cm-1": 135, "symmetry": "A″", "area_percent_of_strongest": "<1", "kinetic_energy_and_motion": "O 97%"}, {"frequency_cm-1": 146, "symmetry": "A′", "area_percent_of_strongest": 14, "kinetic_energy_and_motion": "Sn 65%, Ti 27%"}, {"frequency_cm-1": 153, "symmetry": "A′", "area_percent_of_strongest": 100, "kinetic_energy_and_motion": "Sn 54%, Ti 35%"}, {"frequency_cm-1": 164, "symmetry": "A′", "area_percent_of_strongest": 10, "kinetic_energy_and_motion": "Ti 46%, Sn 37%, O 18%"}, {"frequency_cm-1": 196, "symmetry": "A″", "area_percent_of_strongest": 8, "kinetic_energy_and_motion": "O 60%, Ti 26%"}, {"frequency_cm-1": 200, "symmetry": "A′", "area_percent_of_strongest": 8, "kinetic_energy_and_motion": "O 51%, Ti 31%, Sn 18%"}, {"frequency_cm-1": 223, "symmetry": "A″", "area_percent_of_strongest": 2, "kinetic_energy_and_motion": "O 61%, Sn 29%"}, {"frequency_cm-1": 243, "symmetry": "A″", "area_percent_of_strongest": 5, "kinetic_energy_and_motion": "O 86%"}, {"frequency_cm-1": 250, "symmetry": "A′", "area_percent_of_strongest": 9, "kinetic_energy_and_motion": "O 46%, Sn 27%, Ti 27%"}, {"frequency_cm-1": 254, "symmetry": "A″", "area_percent_of_strongest": 3, "kinetic_energy_and_motion": "O 73%, Sn 21%"}, {"frequency_cm-1": 267, "symmetry": "A′", "area_percent_of_strongest": 16, "kinetic_energy_and_motion": "O 56%, Sn 29%"}, {"frequency_cm-1": 269, "symmetry": "A″", "area_percent_of_strongest": 3, "kinetic_energy_and_motion": "O 95%"}, {"frequency_cm-1": 270, "symmetry": "A′", "area_percent_of_strongest": 13, "kinetic_energy_and_motion": "O 83%"}, {"frequency_cm-1": 279, "symmetry": "A″", "area_percent_of_strongest": 2, "kinetic_energy_and_motion": "O 81%, Ti 18%"}, {"frequency_cm-1": 282, "symmetry": "A′", "area_percent_of_strongest": 12, "kinetic_energy_and_motion": "Sn 58%, O 30%"}, {"frequency_cm-1": 292, "symmetry": "A″", "area_percent_of_strongest": 2, "kinetic_energy_and_motion": "O 97%"}, {"frequency_cm-1": 304, "symmetry": "A′", "area_percent_of_strongest": 29, "kinetic_energy_and_motion": "Ti 47%, O 31%, Sn 21%"}, {"frequency_cm-1": 314, "symmetry": "A′", "area_percent_of_strongest": 8, "kinetic_energy_and_motion": "Ti 41%, Sn 37%, O 21%"}, {"frequency_cm-1": 327, "symmetry": "A″", "area_percent_of_strongest": 4, "kinetic_energy_and_motion": "O 67%, Sn 18%, Ti 15%"}, {"frequency_cm-1": 335, "symmetry": "A″", "area_percent_of_strongest": 9, "kinetic_energy_and_motion": "Ti 45%, O 40%"}, {"frequency_cm-1": 345, "symmetry": "A′", "area_percent_of_strongest": 15, "kinetic_energy_and_motion": "O 41%, Sn 35%, Ti 24%"}, {"frequency_cm-1": 351, "symmetry": "A″", "area_percent_of_strongest": 11, "kinetic_energy_and_motion": "Ti 52%, O 40%"}, {"frequency_cm-1": 357, "symmetry": "A′", "area_percent_of_strongest": 10, "kinetic_energy_and_motion": "Ti 54%, O 43%; stretches Ti–O"}, {"frequency_cm-1": 395, "symmetry": "A′", "area_percent_of_strongest": 12, "kinetic_energy_and_motion": "Ti 48%, O 48%"}, {"frequency_cm-1": 407, "symmetry": "A″", "area_percent_of_strongest": 1, "kinetic_energy_and_motion": "O 99%"}, {"frequency_cm-1": 417, "symmetry": "A′", "area_percent_of_strongest": 32, "kinetic_energy_and_motion": "O 64%, Ti 31%; stretches Ti–O"}, {"frequency_cm-1": 435, "symmetry": "A′", "area_percent_of_strongest": 37, "kinetic_energy_and_motion": "O 95%; stretches Ti–O"}, {"frequency_cm-1": 444, "symmetry": "A″", "area_percent_of_strongest": 3, "kinetic_energy_and_motion": "O 74%, Ti 23%; stretches Ti–O"}, {"frequency_cm-1": 456, "symmetry": "A″", "area_percent_of_strongest": 38, "kinetic_energy_and_motion": "O 99%"}, {"frequency_cm-1": 458, "symmetry": "A′", "area_percent_of_strongest": 9, "kinetic_energy_and_motion": "O 90%; stretches Ti–O"}, {"frequency_cm-1": 470, "symmetry": "A′", "area_percent_of_strongest": 11, "kinetic_energy_and_motion": "O 97%; stretches Ti–O"}, {"frequency_cm-1": 490, "symmetry": "A′", "area_percent_of_strongest": 15, "kinetic_energy_and_motion": "O 83%; stretches Ti–O"}, {"frequency_cm-1": 492, "symmetry": "A″", "area_percent_of_strongest": 10, "kinetic_energy_and_motion": "O 95%; stretches Ti–O"}, {"frequency_cm-1": 500, "symmetry": "A′", "area_percent_of_strongest": 30, "kinetic_energy_and_motion": "O 92%; stretches Ti–O"}, {"frequency_cm-1": 510, "symmetry": "A″", "area_percent_of_strongest": 2, "kinetic_energy_and_motion": "O 97%"}, {"frequency_cm-1": 514, "symmetry": "A′", "area_percent_of_strongest": 5, "kinetic_energy_and_motion": "O 88%"}, {"frequency_cm-1": 539, "symmetry": "A′", "area_percent_of_strongest": 11, "kinetic_energy_and_motion": "O 91%"}, {"frequency_cm-1": 553, "symmetry": "A″", "area_percent_of_strongest": 1, "kinetic_energy_and_motion": "O 98%"}, {"frequency_cm-1": 580, "symmetry": "A′", "area_percent_of_strongest": 9, "kinetic_energy_and_motion": "O 93%"}, {"frequency_cm-1": 603, "symmetry": "A′", "area_percent_of_strongest": 11, "kinetic_energy_and_motion": "O 95%"}, {"frequency_cm-1": 609, "symmetry": "A″", "area_percent_of_strongest": 3, "kinetic_energy_and_motion": "O 94%"}, {"frequency_cm-1": 615, "symmetry": "A′", "area_percent_of_strongest": 21, "kinetic_energy_and_motion": "O 95%; stretches Ti–O"}, {"frequency_cm-1": 632, "symmetry": "A′", "area_percent_of_strongest": 41, "kinetic_energy_and_motion": "O 88%; stretches Ti–O"}, {"frequency_cm-1": 679, "symmetry": "A′", "area_percent_of_strongest": 7, "kinetic_energy_and_motion": "O 96%"}, {"frequency_cm-1": 703, "symmetry": "A′", "area_percent_of_strongest": 2, "kinetic_energy_and_motion": "O 97%; stretches Ti–O"}, {"frequency_cm-1": 743, "symmetry": "A′", "area_percent_of_strongest": 2, "kinetic_energy_and_motion": "O 97%; stretches Ti–O"}, {"frequency_cm-1": 753, "symmetry": "A′", "area_percent_of_strongest": 2, "kinetic_energy_and_motion": "O 93%; stretches Ti–O"}, {"frequency_cm-1": 796, "symmetry": "A′", "area_percent_of_strongest": 5, "kinetic_energy_and_motion": "O 97%; stretches Ti–O"}], "optical_modes_by_where_symmetry_allows_them": {"Raman and infrared": "31A′ + 20A″"}, "mean_electronic_permittivity": 5.13}, "ground_state": {"method": "r²SCAN", "program": "dft", "energy_above_hull_meV_per_atom": 34, "magnetic_order": "none"}, "notes_on_the_results": {"notes": ["In the vibration at 153 cm⁻¹, with the largest move of an atom taken as 0.1 Å, the first-order changes of length include −0.06 to +0.12 Å for Ti–O (1.84 to 2.16 Å long, and changing most at 2.16) and −0.06 to +0.05 Å for Sn–O (2.03 to 2.08 Å long, and changing most at 2.06).", "With a least direct gap of only 2.43 eV in r²SCAN, the Raman strengths are rough, and in our test a gap of 1.2 eV gave ZnO the wrong strongest line. They grow fast as a gap narrows, so any error in the gap shows in them, and a laser of 2.33 eV that is near the real gap, or above it, gives other strengths, by resonance.", "Polar modes are given at their transverse frequencies, with only the Raman area that is scattered within about 15 cm⁻¹ of those. Their longitudinal and oblique waves scatter at other frequencies, up to 811 cm⁻¹, and are left out of the lines, the total and the shares.", "The remaining notes are on the crystal's structure and ground state.", "Another structure of this formula, one from the Materials Project in space group Cmmm, lies 9 meV per atom below the crystal."]}, "run_times": {"this_property": ["r²SCAN DFPT Γ-point phonons, permittivity and Born charges with their ground state (18 atoms, 75 k-points, further k-points of its own for the field's response): 65 s on 16 vCPUs (AMD EPYC).", "r²SCAN DFPT Raman tensors and χ⁽²⁾ with their ground state (18 atoms, 48 k-points, further k-points of its own for the field's response): 2.0 min on 16 vCPUs (AMD EPYC).", "Together these used 49 vCPU-minutes."]}}